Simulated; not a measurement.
{"formula": "KCl", "space_group": "Fm-3m", "property": "Seebeck coefficient against doping and temperature", "of": {"carriers": "electrons"}, "method": {"name": "Boltzmann equation at a constant relaxation time, on r²SCAN's bands with spin–orbit coupling and without rVV10", "program": "The DFT code and BoltzTraP2 26.3.1", "known_error": "In our only tests with gaps over 1 eV in r²SCAN, on three oxides and TiCoSb, whose gaps reach 2.2 eV, it fell short of all 14 measured coefficients, typically by a third."}, "notes": ["BoltzTraP2 interpolated the bands from 55 k-points that symmetry leaves distinct, and misses further points near the edges by about 1 meV.", "Each mass is that of one parabolic band with as many electrons and the same conductivity or Seebeck coefficient.", "While one sign of carrier conducts, the coefficient depends on how the relaxation time changes with energy, and not on its length. The second set of values has scattering in proportion to the density of states, which in doped crystals missed measurements by more, nearly always falling short, and sometimes had the wrong sign.", "The highest power factor is sought among the dopings of 10¹⁷ to 10²¹ per cm³ that give the coefficient the carriers' own sign, and leave the Fermi level within 0.5 eV of the gap.", "Doping only moves the Fermi level in the static crystal's bands, which is crude at 10²¹ per cm³. Phonon drag and polarons are left out, and whether the crystal can be so doped or so heated isn't calculated.", "The remaining notes are on the crystal's structure and ground state.", "The gap of a halide in r²SCAN+rVV10 is typically 25 to 35% too narrow, by our tests."], "caution": "Some of these results are doubtful; see the notes after them.", "structure": {"cell": {"a": 6.235}, "sites": [["K", "4a", 0, 0, 0], ["Cl", "4b", 0.5, 0.5, 0.5]], "relaxed_in": "r²SCAN+rVV10", "starting_structure": "a measured one from the Crystallography Open Database"}, "values": {"net_doping_per_cm3": [1e+18, 1e+19, 1e+20, 1e+21], "seebeck_coefficient_microvolt_per_K": {"300 K": [-390, -201, -62, null], "600 K": [-480, -285, -114, null], "900 K": [-534, -337, -155, null]}, "seebeck_coefficient_with_scattering_by_density_of_states_microvolt_per_K": {"300 K": [-341, -159, -40, null], "600 K": [-432, -239, -80, null], "900 K": [-484, -288, -113, null]}, "conductivity_over_relaxation_time_1e18_per_ohm_m_s": {"300 K": [0.062, 0.62, 5.9, null], "600 K": [0.06, 0.6, 5.8, null], "900 K": [0.059, 0.59, 5.7, null]}, "fermi_level_above_the_conduction_band_bottom_eV": {"300 K": [-0.05, 0.02, 0.17, null], "600 K": [-0.16, -0.03, 0.15, null], "900 K": [-0.29, -0.1, 0.13, null]}, "conductivity_mass_in_electron_masses": {"300 K": [0.45, 0.46, 0.48, null], "600 K": [0.47, 0.47, 0.48, null], "900 K": [0.48, 0.48, 0.49, null]}, "seebeck_mass_in_electron_masses": {"300 K": [0.45, 0.45, 0.46, null], "600 K": [0.45, 0.45, 0.46, null], "900 K": [0.46, 0.46, 0.46, null]}, "highest_power_factor_over_relaxation_time_1e10_W_per_m_K2_s": {"300 K": 2.8, "600 K": 7.7, "900 K": 14}, "doping_at_that_power_factor_per_cm3": {"300 K": 3e+19, "600 K": 8e+19, "900 K": 1e+20}, "seebeck_coefficient_at_that_power_factor_microvolt_per_K": {"300 K": -130, "600 K": -131, "900 K": -134}, "gap_of_these_bands_eV": 5.89}, "ground_state": {"method": "r²SCAN+rVV10", "program": "dft", "energy_above_hull_meV_per_atom": 0, "magnetic_order": "none"}, "notes_on_the_results": {"notes": ["The bands have a gap of 5.89 eV, against a gap of 5.93 eV without spin–orbit coupling. Without spin–orbit coupling the ground state has a narrower gap, of 5.82 eV, but these bands' own was kept.", "Within 0.3 eV of their bottom, the conduction bands have minima at Γ (one valley).", "A null Seebeck coefficient at one doping is where the Fermi level would lie over 0.5 eV beyond the gap, which wasn't calculated.", "The remaining notes are on the crystal's structure and ground state.", "Learned potentials relaxed some other structures of this formula and put them higher, and DFT didn't calculate them, so one may still be lower."]}, "run_times": {"this_property": ["r²SCAN single point, 2 runs (2 atoms): 4 s (5×5×5 k-mesh) and 5 s (9×9×9 k-mesh) on 4 vCPUs (AMD EPYC).", "r²SCAN single point with band energies, 2 runs (2 atoms, 5×5×5 k-mesh): 4 s (bands at 45 k-points) and 4 s (bands at 2 k-points) on 4 vCPUs (AMD EPYC).", "r²SCAN+SOC single point with band energies, 3 runs (2 atoms, 5×5×5 k-mesh): from 6 s (bands at 10 k-points) to 7 s (bands at 30 k-points) on 4 vCPUs (Intel Xeon), summing to 20 s.", "BoltzTraP2, band interpolation and Boltzmann transport (2 atoms, 4 bands, 55 irreducible k-points): 6 s on 4 vCPUs (AMD EPYC).", "BoltzTraP2, band interpolation and search for valleys (2 atoms, 4 bands, 55 irreducible k-points): 3 s on 4 vCPUs (AMD EPYC).", "Together these used 3.1 vCPU-minutes."]}}